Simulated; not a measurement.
{"formula": "Mg4GeSi", "space_group": "R-3m", "property": "effective masses", "method": {"name": "r²SCAN without spin–orbit coupling or phonons, as the bare bands' conductivity masses, averaged over each edge's carriers at 300 K", "program": "The DFT code and BoltzTraP2 26.3.1", "known_error": "In our tests against HSE06 with spin–orbit coupling, r²SCAN's mean masses were 8% off for the electrons of 12 semiconductors and 13% off for the holes of nine, which were mostly too light."}, "notes": ["A carrier's mass is the harmonic mean over directions.", "The distance to the next band is the least at one k-point, among the states within 0.1 eV of the edge.", "Spin–orbit coupling splits a degenerate valence top, and can make the holes' density-of-states mass lighter.", "Coordinates of k are in the reciprocal axes of the conventional cell."], "caution": "The crystal's structure or ground state is in some doubt; see the notes after the results.", "structure": {"cell": {"a": 4.492, "c": 21.999}, "sites": [["Mg", "6c", 0, 0, 0.1253], ["Mg", "6c", 0, 0, 0.3752], ["Ge", "3a", 0, 0, 0], ["Si", "3b", 0, 0, 0.5]], "relaxed_in": "r²SCAN", "starting_structure": "a calculated one from the Materials Project"}, "values": {"electron_mass_mₑ": 0.27, "electron_density_of_states_mass_mₑ": 0.59, "effective_density_of_conduction_states_at_300_K_per_cm3": 1.1e+19, "conduction_bottom_at": "zone-boundary point k = (0, 0.5, 1)", "distance_to_the_next_conduction_band_eV": 0.39, "hole_mass_mₑ": 0.37, "hole_masses_by_direction_mₑ": {"in the ab plane": 0.36, "along c": 0.38}, "hole_density_of_states_mass_mₑ": 1.8, "effective_density_of_valence_states_at_300_K_per_cm3": 6.1e+19, "valence_top_at": "Γ", "distance_to_the_next_valence_band_eV": 0.0}, "ground_state": {"method": "r²SCAN", "program": "dft", "energy_above_hull_meV_per_atom": 0, "magnetic_order": "none"}, "notes_on_the_results": {"notes": ["Three bands meet at the valence top, to within 5 meV.", "The remaining notes are on the crystal's structure and ground state.", "In r²SCAN, a gap as narrow as this crystal's is often half the real one, or less."]}, "run_times": {"this_property": ["r²SCAN single point with band energies, 4 runs (6 atoms, 196 k-points): from 9 s (bands at 58 k-points) to 16 s (bands at 278 k-points) on 4 vCPUs (AMD EPYC), summing to 51 s.", "r²SCAN single point with band energies, 2 runs (6 atoms, 196 k-points, bands at 320 k-points): 7 to 10 s each on 16 vCPUs (AMD EPYC).", "BoltzTraP2, band interpolation and Boltzmann transport (6 atoms, 5 bands, 805 irreducible k-points): 46 s on 4 vCPUs (AMD EPYC).", "Together these used 11 vCPU-minutes."]}}